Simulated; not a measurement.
{"formula": "NbWRh6", "space_group": "P-6m2", "property": "electric field gradients and quadrupole couplings", "method": {"name": "r²SCAN", "program": "dft", "known_error": "In our tests on 74 crystals, 83 quadrupole couplings of various elements lay typically 10% from the measured ones, and within 25% four times in five, though small ones can be far off."}, "notes": ["The gradients are for atoms at rest. Vzz is the tensor's principal value of largest size. A coupling is the size of eQVzz/h, for the isotope's tabulated quadrupole moment Q (Stone, IAEA, INDC(NDS)-0833, 2021). A site's number counts its element's sites in the structure's order.", "Spin–orbit coupling is left out, which can move the gradients at and beside W. In our tests it moved some heavy elements' by next to nothing, and Bi's in Bi₂Se₃ by over half.", "We haven't compared a gradient at W with measurement, so the known error doesn't cover it."], "caution": "Some of these results are doubtful; see the notes after them.", "values": {"sites": {"Nb": {"Vzz_1e21_V_per_m2": -2.63, "asymmetry": 0.0, "Vzz_axis": "along c", "isotope": "93Nb", "quadrupole_coupling_size_MHz": 20.3, "highest_NQR_line_MHz": 3.39}, "W": {"Vzz_1e21_V_per_m2": -5.96, "asymmetry": 0.0}, "Rh1": {"Vzz_1e21_V_per_m2": 3.43, "asymmetry": 0.77}, "Rh2": {"Vzz_1e21_V_per_m2": 2.82, "asymmetry": 0.96}}}, "structure": {"cell": {"a": 5.483, "c": 4.373}, "sites": [["Nb", "1a", 0, 0, 0], ["W", "1d", "1/3", "2/3", 0.5], ["Rh", "3j", 0.5, 0.5, 0], ["Rh", "3k", 0.8308, 0.1692, 0.5]], "relaxed_in": "r²SCAN", "starting_structure": "a calculated one from the Open Quantum Materials Database"}, "ground_state": {"method": "r²SCAN", "program": "dft", "energy_above_hull_meV_per_atom": 0, "magnetic_order": "none"}, "notes_on_the_results": {"notes": ["By Löwdin's projections, Nb's d orbitals hold 4.15 electrons, and dxy + dx²−y² − (dxz + dyz)/2 − dz² is −0.06, with z along the axis of Vzz. These counts move charge from anions to cations, so they compare only between sites with like neighbours, and to about 0.03 electron. A positive imbalance makes Vzz more positive, but uneven p orbitals, which aren't counted, often outweigh it.", "At W, Rh1 and Rh2, a coarser mesh of k-points may change the gradient by up to a quarter, or by 0.04 × 10²¹ V/m² where it is small.", "Where the asymmetry is near 1, Vzz's sign and axis say little."]}, "run_times": {"this_property": ["r²SCAN single point with electric field gradients (8 atoms, 4,275 k-points): 20 s on 16 vCPUs (AMD EPYC).", "r²SCAN single point with electric field gradients (8 atoms, 2,160 k-points): 34 s on 4 vCPUs (AMD EPYC).", "r²SCAN single point (8 atoms, 891 k-points): 30 s on 4 vCPUs (AMD EPYC).", "Together these used 9.6 vCPU-minutes."]}}